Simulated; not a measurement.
{"formula": "RbTmP4O12", "space_group": "P2_1/c", "property": "point defect", "of": {"defect": "N on O's site", "site": ["O", "4e", 0.269, 0.0469, 0.5967]}, "method": {"name": "r²SCAN supercell at one k-point, searched from several starting structures in PBEsol, relaxed in VASP, given its energies by single points in our DFT code, corrected for its size, and set against HSE06's band edges", "program": "VASP 6.6.1 for the supercells' structures, with our DFT code for their energies, our DFT code for the band edges and the permittivity, and pydefect 0.10.1 for the correction", "known_error": "Twenty-four acceptors' levels were 0.26 eV from measured ones on average, and mostly too deep; formation energies were 0.5 eV off for Schottky and Frenkel pairs, nearly all in halides, and a like calculation of neutral oxygen vacancies was 0.8 eV off. All those tests but the oxygen vacancies' had VASP's energies for the supercells, and not our DFT code's. The cells weren't relaxed again in our DFT code, which would usually change the energies only slightly. A capture's relaxation and emission peak are more sensitive to that."}, "notes": ["Aligned by the mean electrostatic potential, HSE06's valence-band top lies 0.85 eV below r²SCAN's, and its conduction-band bottom 0.32 eV above r²SCAN's, whose gap is 6.42 eV with the supercell's settings. The 4f electrons of Tm are held in the core, so any band edge, level or trapping that they would bring is left out. Unless it is said below, a deep level stays put while those edges move, so its depth changes by that edge's shift.", "The remaining notes are on the crystal's structure and ground state.", "Tm is calculated as trivalent, with its 4f electrons held in the core, so their moment and levels are left out. Its PAW file is pslibrary's, regenerated with an added f projector that was set by agreement with VASP.", "Tm's empty 4f level may really lie below the conduction band, and narrow the gap.", "The gap in r²SCAN is usually too narrow, unless a real 4f level lies inside it."], "caution": "Some of these results are doubtful; see the notes after them.", "structure": {"cell": {"a": 10.199, "b": 8.793, "c": 12.685, "beta": 124.13}, "sites": [["Rb", "4e", 0.2331, 0.0629, 0.0428], ["Tm", "4e", 0.3158, 0.7278, 0.8176], ["P", "4e", 0.0248, 0.0241, 0.2802], ["P", "4e", 0.1985, 0.6128, 0.0247], ["P", "4e", 0.3272, 0.1708, 0.3685], ["P", "4e", 0.3906, 0.0919, 0.7424], ["O", "4e", 0.0364, 0.5508, 0.9011], ["O", "4e", 0.0737, 0.5868, 0.7191], ["O", "4e", 0.1349, 0.5933, 0.3016], ["O", "4e", 0.1555, 0.1571, 0.3455], ["O", "4e", 0.1634, 0.7146, 0.0997], ["O", "4e", 0.269, 0.0469, 0.5967], ["O", "4e", 0.2807, 0.2102, 0.756], ["O", "4e", 0.2973, 0.6727, 0.9818], ["O", "4e", 0.3719, 0.0256, 0.3367], ["O", "4e", 0.4249, 0.5427, 0.325], ["O", "4e", 0.4317, 0.2437, 0.4949], ["O", "4e", 0.4745, 0.6773, 0.7429]], "relaxed_in": "r²SCAN", "starting_structure": "a calculated one from the Materials Project"}, "values": {"host_band_gap_eV": 7.58, "stable_charges": [0, -1], "further_charges_may_be_stable": true, "transition_levels": [{"charges": "0/-1", "above_valence_band_eV": 2.62, "below_conduction_band_eV": 4.96}], "formation_energy_with_fermi_level_at_valence_band_top_eV": {"0": 2.4, "-1": 5.02}, "formation_energy_with_fermi_level_in_mid_gap_eV": 1.23, "growth_for_these_energies": {"favours_the_defect": "most", "chemical_potentials_from_elements_at_0_K_eV": {"N": -1.03, "O": -3.18}, "in_equilibrium_with": ["N₂ gas at 1000 K and 1 bar", "elemental P", "solid RbTmP₂O₇ from the Materials Project"]}, "unpaired_electrons": {"0": 1, "-1": 0}, "capture_of_a_carrier": {"charge_before": 0, "captures": "electron", "zero_phonon_line_eV": 4.96, "relaxation_energy_eV": 1.31, "mean_phonon_energy_meV": 97, "huang_rhys_factor": null, "classical_barrier_to_nonradiative_capture_eV": null, "emission_peak_if_radiative_eV": 3.65, "emission_width_at_300_K_eV": 0.86}}, "ground_state": {"method": "r²SCAN", "program": "our DFT code", "energy_above_hull_meV_per_atom": 0, "magnetic_order_without_4f_moments": "none"}, "notes_on_the_results": {"notes": ["Charges from +1 to −1 were calculated, in a supercell of 72 atoms whose images lie 8.8 Å apart. There, at one mean-value k-point, away from Γ, VASP relaxed ten defect structures with PBEsol, and then, with r²SCAN, the best at each charge that the defect held. A relaxation stops, often at its first step in the second functional, once it is predicted to gain under 4 meV more in the first or 8 meV in the second, and that gain is counted. One that runs out of steps may have up to 50 meV left. The size correction (after Kumagai and Oba) uses a static permittivity of 6.1 to 7.3 by axis. Of three sites it is on the one that is lowest at a charge of −1, by 1.40 and 1.57 eV in PBEsol. Its other charges were started only there, and on another site its levels may differ. Of the twelve sites that O has, only three were calculated.", "The formation energies and levels are from single points in our DFT code with r²SCAN, at the same k-point, on the structures that VASP relaxed: the perfect cell's and the defect's at charges of +1, 0 and −1. The elements' energies are our DFT code's too, as the chemical potentials are. The structures, the spins, the orbitals that decide which states count and the relaxation that follows a capture are VASP's. So are r²SCAN's own gap and band edges above, and the energy by which the perfect crystal traps a carrier, which therefore compares only roughly with the energies here. Our DFT code holds the 4f electrons of Tm in the core too, with an f projector that was set by agreement with VASP.", "At a charge of −1, it has 2 P at 1.57 Å, where O had 2 P at 1.60 Å. At a charge of 0, with one unpaired electron and 63% of the atoms' spin on one N, it has 2 P at 1.64 Å, where O had 2 P at 1.60 Å. At a charge of +1, it has 2 P at 1.63 Å, where O had 2 P at 1.60 Å.", "At a charge of 0 the defect can capture an electron from the conduction-band bottom, which frees 4.96 eV. The atoms then move, by 2.2 amu^½ Å in mass-weighted distance, and give 1.31 eV to phonons, so the emission peaks at 3.65 eV. Of that relaxation, 0.46 eV is the correction for the cell's size, mostly for the ions' polarisation beyond it. The motion and its forces are only those within the cell. By the forces that set off that motion, the phonons' mean energy is 97 meV. That makes the band 0.84 eV wide at half its height in the cold, and 0.86 eV at 300 K. The classical barrier to capture and the Huang–Rhys factor are too sensitive to the small forces that were left on the initial structure to be given. Any error in HSE06's gap passes into these energies. Stiff modes rule the phonons' mean energy, so a Huang–Rhys factor made from it would be a lower bound. The electron is taken from its band's edge, though by this method it first traps itself in this crystal, by 1.59 eV, which would lower the zero-phonon line by as much. In our tests in GaN, this method's emission peaks were 0.15 to 0.9 eV too low.", "At a charge of +1, but for the move of the valence-band top to HSE06's, holes are bound hardly more deeply than in the perfect crystal, if at all, and may lie on the host. So that charge isn't counted. Whether a charge more positive than 0 is stable isn't known, since that turns on an energy that this method can't give.", "These numbers aren't settled, and are only for information. With the Fermi level at the valence-band top, the formation energy came out at 2.00 eV at a charge of +1. Counted from the valence-band top, the runs put the level (+1/0) at 0.39 eV.", "N₂ and O₂ are taken as no richer than at 1000 K and 1 bar, and all else is at 0 K. With the Fermi level less than 2.56 eV below the conduction-band bottom its energy is below zero, so it would form until it had pushed the Fermi level back.", "Only the nearest neighbours are listed, so longer bonds may be left out. HSE06 often makes so wide a gap too narrow, by a few tenths of an eV or, in the widest, by over 2 eV, so levels may lie further from one edge or both than is given, and one just inside the true gap may be missed. The edges' error also passes into the formation energies of charged states, and of those with a shallow or localised carrier."]}, "run_times": {"this_property": ["Our DFT code, r²SCAN single point (72 atoms, 18 k-points): 15 s on 16 vCPUs (AMD EPYC).", "Our DFT code, HSE06 single point with band energies (72 atoms, 8 k-points, bands at 1 k-point): 6.5 min on 32 vCPUs (Intel Xeon).", "Our DFT code, r²SCAN single point with band energies (72 atoms, 24 k-points, bands at 4 k-points): 28 s on 16 vCPUs (Intel Xeon).", "Our DFT code, r²SCAN DFPT Γ-point phonons, permittivity and Born charges with their ground state (72 atoms, 18 k-points): 2.2 h on 16 vCPUs (AMD EPYC).", "pydefect, finite-size charge corrections, 12 runs: 3 to 5 s each on 4 vCPUs (Intel Xeon), summing to 43 s.", "Our DFT code, r²SCAN single point, 4 runs (72 atoms, 1 k-point): from 8 s to 36 s (charged cell) on 16 vCPUs (Intel Xeon), summing to 82 s.", "Its runs, timed or not, include those on the perfect crystal, and any on an element, but not those behind its hull of competing phases."]}}